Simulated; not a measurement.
{"formula": "LaAuZnGa2", "space_group": "I-4m2", "property": "Bader charges", "method": {"name": "r²SCAN, with Bader's analysis of the density", "program": "our DFT code", "known_error": "In our tests on over 100 crystals, our DFT code's and VASP's mean charges of an element differed by 0.01 e in the median, and by about 0.3 e at most, in perchlorates, where our DFT code's match a calculation with all the electrons."}, "notes": ["A Bader charge is not an oxidation state: in a salt it's usually smaller, and in an alloy it also counts how the atoms share the space.", "Our own script averages the atoms' charges, and gives any maximum of the density on a bond between two like atoms of a non-metal or metalloid to those atoms.", "Electrons between the atoms, as in an electride, count as an atom's unless the density has a maximum there.", "The values leave out spin–orbit coupling."], "structure": {"cell": {"a": 4.369, "c": 10.559}, "sites": [["La", "2a", 0, 0, 0], ["Au", "2c", 0, 0.5, 0.25], ["Zn", "2d", 0, 0.5, 0.75], ["Ga", "4e", 0, 0, 0.3822]], "relaxed_in": "r²SCAN", "starting_structure": "a calculated one from the Alexandria database"}, "values": {"mean_charges_e": {"La": 1.54, "Au": -1.09, "Zn": -0.04, "Ga": -0.2}, "mean_basin_volumes_Å3": {"La": 22.7, "Au": 24.8, "Zn": 16.6, "Ga": 18.3}}, "ground_state": {"method": "r²SCAN", "program": "our DFT code", "energy_above_hull_meV_per_atom": 10, "magnetic_order": "none"}, "run_times": {"this_property": ["Our DFT code, r²SCAN single point with Bader charges (5 atoms, 864 k-points): 19 s on 4 vCPUs (AMD EPYC)."]}}